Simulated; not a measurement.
{"material": "Si₀.₄₀₆₂₅Ge₀.₅₃₁₂₅Sn₀.₀₆₂₅/Ge₀.₉₆₈₇₅Sn₀.₀₃₁₂₅ on Si₀.₀₆₂₅Ge₀.₉₃₇₅(001)", "family": "junctions of silicon, germanium and tin", "design": {"substrate": "Si0.0625Ge0.9375", "face": "001", "first": "Si0.40625Ge0.53125Sn0.0625", "second": "Ge0.96875Sn0.03125"}, "junction": "Si₀.₄₀₆₂₅Ge₀.₅₃₁₂₅Sn₀.₀₆₂₅/Ge₀.₉₆₈₇₅Sn₀.₀₃₁₂₅ on Si₀.₀₆₂₅Ge₀.₉₃₇₅(001)", "substrate": "Si0.0625Ge0.9375", "face": "001", "method": "VASP. Each layer is strained to the substrate's lattice and relaxed in r²SCAN+rVV10. Its band edges are HSE06's, plus the shift that spin–orbit coupling gives the valence edge in r²SCAN. A superlattice of the two, relaxed in r²SCAN, lines them up. An alloy's conduction edge is the centre of its lowest unfolded valley. Its valence edge comes from the centre of its cell's three top levels, split again by the standard three-band formula, with its parents' calculated splitting under this strain and the cell's own strength of spin–orbit coupling.", "check_against_measurements": {"summary": "Against 19 measured junctions on (001), the barrier for holes missed by 0.10 eV on average, which passed narrowly. Most were measured by only one laboratory each, 17 have pure silicon as one side, and only three differ in tin, by up to 10%. The four barriers for electrons all join silicon to alloys with at most 35% germanium, so those in germanium-rich or tin alloys are unchecked, as are junctions of germanium with its tin alloys, the (110) face and the gaps.", "properties": {"barrier for holes": {"bar": "met", "least_change_taken_as_resolved": "0.2 eV"}, "barrier for electrons": {"bar": "missed, with only four measured junctions against the six needed, though those were 0.05 eV off on average", "least_change_taken_as_resolved": "0.2 eV"}}}, "limits": "The atoms are at rest and the interfaces abrupt. Each layer is taken as coherent and uniform, whether or not it could be grown so. This method's gaps are mostly too small, by up to about 0.3 eV in cubic III–V compounds, 0.5 in cubic II–VI ones and 0.9 in ZnO, so it can close a narrow gap that is really open. Against the centre of the top levels in cells of 256 atoms, in r²SCAN without spin–orbit coupling, an alloy's valence edge was mostly within 0.04 eV, but up to 0.12 too low in alloys of very unlike anions, whose highest, partly localised level lay up to 0.18 above it. The small cell also mixes the valleys, so the conduction edge can lie 0.3 eV above the cell's lowest level, and is then uncertain by about 0.1.", "definition": "A barrier is the step in energy that a carrier meets in passing from the first layer into the second, as the mean of the superlattice's two interfaces. For electrons it is the second layer's conduction edge less the first's, and for holes the first layer's valence edge less the second's.", "barriers_eV": {"HSE06": {"electrons": 0.086, "holes": -0.249}, "HSE06 with spin–orbit coupling": {"electrons": 0.086, "holes": -0.284}}, "alignment_as_calculated": "of type II, with electrons in the first layer and holes in the second, whose edges lie 0.52 eV apart, though its smaller barrier is near enough to zero for the method's error to change the type", "first_layer": {"material": "Si0.40625Ge0.53125Sn0.0625", "cell": "one special quasirandom structure of 32 atoms", "unstrained_a_by_Vegards_law_A": 5.617, "mean_strain_in_plane_percent": 0.36, "strain_along_growth_axis_percent": -0.39, "mean_tensile_stress_in_plane_GPa": 0.7, "mean_bond_lengths_A": {"Ge–Ge": 2.449, "Ge–Sn": 2.572, "Si–Ge": 2.415, "Si–Si": 2.377, "Si–Sn": 2.534}, "band_gap_eV": {"HSE06": 0.875, "HSE06 with spin–orbit coupling": 0.808}, "HSE06_valleys_above_conduction_edge_eV": {"Δ": [0.12, 0.12, 0.0], "X": [0.24, 0.22, 0.08], "L": [0.27, 0.26, 0.26, 0.28], "Γ": [0.92]}, "splitting_of_top_two_valence_bands_from_its_parents_under_this_strain_eV": 0.033, "small_cells_own_highest_level_above_the_valence_edge_eV": 0.012, "structure_before_relaxing": {"cell_A": [[7.972, 0.0, 0.0], [0.0, 7.972, 0.0], [0.0, 0.0, 11.197]], "symbols": ["Ge", "Ge", "Ge", "Sn", "Si", "Si", "Ge", "Si", "Ge", "Si", "Ge", "Si", "Si", "Ge", "Ge", "Si", "Ge", "Sn", "Si", "Ge", "Si", "Ge", "Si", "Ge", "Ge", "Ge", "Ge", "Ge", "Si", "Si", "Si", "Ge"], "positions_A": [[0.0, 0.0, 0.7], [1.993, 0.0, 2.099], [1.993, 1.993, 3.499], [0.0, 1.993, 4.898], [0.0, 0.0, 6.298], [1.993, 0.0, 7.698], [1.993, 1.993, 9.097], [0.0, 1.993, 10.497], [0.0, 3.986, 0.7], [1.993, 3.986, 2.099], [1.993, 5.979, 3.499], [0.0, 5.979, 4.898], [0.0, 3.986, 6.298], [1.993, 3.986, 7.698], [1.993, 5.979, 9.097], [0.0, 5.979, 10.497], [3.986, 0.0, 0.7], [5.979, 0.0, 2.099], [5.979, 1.993, 3.499], [3.986, 1.993, 4.898], [3.986, 0.0, 6.298], [5.979, 0.0, 7.698], [5.979, 1.993, 9.097], [3.986, 1.993, 10.497], [3.986, 3.986, 0.7], [5.979, 3.986, 2.099], [5.979, 5.979, 3.499], [3.986, 5.979, 4.898], [3.986, 3.986, 6.298], [5.979, 3.986, 7.698], [5.979, 5.979, 9.097], [3.986, 5.979, 10.497]]}, "structure_after_relaxing": {"cell_A": [[7.972, 0.0, 0.0], [0.0, 7.972, 0.0], [0.0, 0.0, 11.19]], "symbols": ["Ge", "Ge", "Ge", "Sn", "Si", "Si", "Ge", "Si", "Ge", "Si", "Ge", "Si", "Si", "Ge", "Ge", "Si", "Ge", "Sn", "Si", "Ge", "Si", "Ge", "Si", "Ge", "Ge", "Ge", "Ge", "Ge", "Si", "Si", "Si", "Ge"], "positions_A": [[0.068, 0.003, 0.564], [1.997, -0.022, 2.058], [2.074, 2.021, 3.415], [-0.006, 2.009, 4.946], [0.021, -0.111, 6.369], [1.995, -0.018, 7.673], [1.961, 1.982, 9.039], [-0.007, 2.01, 10.429], [0.02, 3.982, 0.665], [1.995, 4.002, 2.069], [1.964, 5.944, 3.521], [0.016, 5.956, 4.981], [-0.018, 4.093, 6.4], [1.998, 4.003, 7.676], [1.982, 5.99, 9.07], [-0.01, 5.962, 10.437], [3.921, -0.017, 0.591], [5.979, 0.003, 2.107], [5.883, 2.086, 3.523], [3.986, 2.015, 4.953], [3.968, 0.001, 6.329], [5.979, -0.021, 7.722], [6.011, 2.021, 9.07], [3.993, 2.014, 10.427], [3.962, 4.008, 0.693], [5.971, 3.988, 2.108], [6.011, 5.898, 3.628], [3.971, 5.961, 4.978], [4.005, 3.987, 6.358], [5.979, 4.005, 7.725], [5.993, 5.949, 9.095], [4.0, 5.96, 10.43]]}}, "second_layer": {"material": "Ge0.96875Sn0.03125", "cell": "one special quasirandom structure of 32 atoms", "unstrained_a_by_Vegards_law_A": 5.678, "mean_strain_in_plane_percent": -0.72, "strain_along_growth_axis_percent": 0.6, "mean_tensile_stress_in_plane_GPa": -1.1, "mean_bond_lengths_A": {"Ge–Ge": 2.445, "Ge–Sn": 2.566}, "band_gap_eV": {"HSE06": 0.712, "HSE06 with spin–orbit coupling": 0.61}, "HSE06_valleys_above_conduction_edge_eV": {"L": [0.0, 0.0, 0.0, 0.0], "Γ": [0.04], "Δ": [0.22, 0.22, 0.34], "X": [0.38, 0.38, 0.49]}, "splitting_of_top_two_valence_bands_from_its_parents_under_this_strain_eV": 0.064, "small_cells_own_highest_level_above_the_valence_edge_eV": 0.005, "structure_before_relaxing": {"cell_A": [[7.972, 0.0, 0.0], [0.0, 7.972, 0.0], [0.0, 0.0, 11.434]], "symbols": ["Ge", "Ge", "Ge", "Ge", "Ge", "Ge", "Ge", "Ge", "Ge", "Ge", "Ge", "Ge", "Ge", "Ge", "Ge", "Ge", "Ge", "Ge", "Ge", "Ge", "Ge", "Ge", "Ge", "Ge", "Ge", "Ge", "Ge", "Ge", "Ge", "Sn", "Ge", "Ge"], "positions_A": [[0.0, 0.0, 0.715], [1.993, 0.0, 2.144], [1.993, 1.993, 3.573], [0.0, 1.993, 5.002], [0.0, 0.0, 6.431], [1.993, 0.0, 7.861], [1.993, 1.993, 9.29], [0.0, 1.993, 10.719], [0.0, 3.986, 0.715], [1.993, 3.986, 2.144], [1.993, 5.979, 3.573], [0.0, 5.979, 5.002], [0.0, 3.986, 6.431], [1.993, 3.986, 7.861], [1.993, 5.979, 9.29], [0.0, 5.979, 10.719], [3.986, 0.0, 0.715], [5.979, 0.0, 2.144], [5.979, 1.993, 3.573], [3.986, 1.993, 5.002], [3.986, 0.0, 6.431], [5.979, 0.0, 7.861], [5.979, 1.993, 9.29], [3.986, 1.993, 10.719], [3.986, 3.986, 0.715], [5.979, 3.986, 2.144], [5.979, 5.979, 3.573], [3.986, 5.979, 5.002], [3.986, 3.986, 6.431], [5.979, 3.986, 7.861], [5.979, 5.979, 9.29], [3.986, 5.979, 10.719]]}, "structure_after_relaxing": {"cell_A": [[7.972, 0.0, 0.0], [0.0, 7.972, 0.0], [0.0, 0.0, 11.424]], "symbols": ["Ge", "Ge", "Ge", "Ge", "Ge", "Ge", "Ge", "Ge", "Ge", "Ge", "Ge", "Ge", "Ge", "Ge", "Ge", "Ge", "Ge", "Ge", "Ge", "Ge", "Ge", "Ge", "Ge", "Ge", "Ge", "Ge", "Ge", "Ge", "Ge", "Sn", "Ge", "Ge"], "positions_A": [[0.017, -0.0, 0.736], [1.993, 0.0, 2.142], [1.993, 1.976, 3.548], [0.016, 1.976, 4.975], [0.0, 0.0, 6.43], [1.993, 0.0, 7.854], [1.993, 1.993, 9.278], [0.017, 1.977, 10.733], [0.0, 3.986, 0.715], [1.993, 3.986, 2.142], [1.993, 5.996, 3.548], [0.016, 5.996, 4.975], [0.085, 3.986, 6.347], [1.993, 3.986, 7.845], [1.993, 5.979, 9.278], [0.017, 5.995, 10.733], [3.969, -0.0, 0.736], [5.979, -0.0, 2.142], [5.979, 1.992, 3.569], [3.97, 1.976, 4.975], [3.986, 0.0, 6.43], [5.979, 0.0, 7.863], [5.979, 1.908, 9.361], [3.969, 1.977, 10.733], [3.985, 3.986, 0.715], [5.979, 3.986, 2.142], [5.979, 5.979, 3.569], [3.97, 5.996, 4.975], [3.901, 3.986, 6.347], [5.979, 3.986, 7.854], [5.979, 6.064, 9.361], [3.969, 5.995, 10.733]]}}, "superlattice_before_relaxing": {"cell_A": [[7.972, 0.0, 0.0], [0.0, 7.972, 0.0], [0.0, 0.0, 33.922]], "symbols": ["Ge", "Ge", "Ge", "Sn", "Si", "Si", "Ge", "Si", "Ge", "Si", "Ge", "Si", "Si", "Ge", "Ge", "Si", "Ge", "Sn", "Si", "Ge", "Si", "Ge", "Si", "Ge", "Ge", "Ge", "Ge", "Ge", "Si", "Si", "Si", "Ge", "Ge", "Ge", "Ge", "Sn", "Ge", "Si", "Ge", "Si", "Ge", "Sn", "Si", "Ge", "Ge", "Ge", "Ge", "Ge", "Ge", "Ge", "Ge", "Ge", "Ge", "Ge", "Ge", "Ge", "Ge", "Ge", "Ge", "Ge", "Ge", "Ge", "Ge", "Ge", "Ge", "Ge", "Ge", "Ge", "Ge", "Ge", "Ge", "Ge", "Ge", "Ge", "Ge", "Ge", "Ge", "Sn", "Ge", "Ge", "Ge", "Ge", "Ge", "Ge", "Ge", "Ge", "Ge", "Ge", "Ge", "Ge", "Ge", "Ge", "Ge", "Ge", "Ge", "Ge"], "positions_A": [[0.068, 0.003, 0.564], [1.997, 7.95, 2.058], [2.074, 2.021, 3.415], [7.965, 2.009, 4.946], [0.021, 7.861, 6.369], [1.995, 7.954, 7.673], [1.961, 1.982, 9.039], [7.965, 2.01, 10.429], [0.02, 3.982, 0.665], [1.995, 4.002, 2.069], [1.964, 5.944, 3.521], [0.016, 5.956, 4.981], [7.954, 4.093, 6.4], [1.998, 4.003, 7.676], [1.982, 5.99, 9.07], [7.962, 5.962, 10.437], [3.921, 7.955, 0.591], [5.979, 0.003, 2.107], [5.883, 2.086, 3.523], [3.986, 2.015, 4.953], [3.968, 0.001, 6.329], [5.979, 7.951, 7.722], [6.011, 2.021, 9.07], [3.993, 2.014, 10.427], [3.962, 4.008, 0.693], [5.971, 3.988, 2.108], [6.011, 5.898, 3.628], [3.971, 5.961, 4.978], [4.005, 3.987, 6.358], [5.979, 4.005, 7.725], [5.993, 5.949, 9.095], [4.0, 5.96, 10.43], [0.068, 0.003, 11.754], [1.997, 7.95, 13.249], [2.074, 2.021, 14.605], [7.965, 2.009, 16.136], [0.02, 3.982, 11.856], [1.995, 4.002, 13.26], [1.964, 5.944, 14.711], [0.016, 5.956, 16.172], [3.921, 7.955, 11.782], [5.979, 0.003, 13.298], [5.883, 2.086, 14.713], [3.986, 2.015, 16.144], [3.962, 4.008, 11.884], [5.971, 3.988, 13.298], [6.011, 5.898, 14.818], [3.971, 5.961, 16.168], [0.017, -0.0, 17.522], [1.993, -0.0, 18.928], [1.993, 1.976, 20.333], [0.016, 1.976, 21.761], [0.0, -0.0, 23.215], [1.993, -0.0, 24.64], [1.993, 1.993, 26.064], [0.017, 1.977, 27.519], [0.0, 3.986, 17.501], [1.993, 3.986, 18.928], [1.993, 5.996, 20.333], [0.016, 5.996, 21.761], [0.085, 3.986, 23.133], [1.993, 3.986, 24.63], [1.993, 5.979, 26.064], [0.017, 5.995, 27.519], [3.969, -0.0, 17.522], [5.979, -0.0, 18.927], [5.979, 1.992, 20.355], [3.97, 1.976, 21.761], [3.986, -0.0, 23.215], [5.979, -0.0, 24.649], [5.979, 1.908, 26.146], [3.969, 1.977, 27.519], [3.985, 3.986, 17.501], [5.979, 3.986, 18.928], [5.979, 5.979, 20.355], [3.97, 5.996, 21.761], [3.901, 3.986, 23.133], [5.979, 3.986, 24.64], [5.979, 6.064, 26.146], [3.969, 5.995, 27.519], [0.017, -0.0, 28.946], [1.993, -0.0, 30.352], [1.993, 1.976, 31.757], [0.016, 1.976, 33.185], [0.0, 3.986, 28.925], [1.993, 3.986, 30.352], [1.993, 5.996, 31.757], [0.016, 5.996, 33.185], [3.969, -0.0, 28.946], [5.979, -0.0, 30.352], [5.979, 1.992, 31.779], [3.97, 1.976, 33.185], [3.985, 3.986, 28.925], [5.979, 3.986, 30.352], [5.979, 5.979, 31.779], [3.97, 5.996, 33.185]]}, "superlattice_after_relaxing": {"cell_A": [[7.972, 0.0, 0.0], [0.0, 7.972, 0.0], [0.0, 0.0, 33.922]], "symbols": ["Ge", "Ge", "Ge", "Sn", "Si", "Si", "Ge", "Si", "Ge", "Si", "Ge", "Si", "Si", "Ge", "Ge", "Si", "Ge", "Sn", "Si", "Ge", "Si", "Ge", "Si", "Ge", "Ge", "Ge", "Ge", "Ge", "Si", "Si", "Si", "Ge", "Ge", "Ge", "Ge", "Sn", "Ge", "Si", "Ge", "Si", "Ge", "Sn", "Si", "Ge", "Ge", "Ge", "Ge", "Ge", "Ge", "Ge", "Ge", "Ge", "Ge", "Ge", "Ge", "Ge", "Ge", "Ge", "Ge", "Ge", "Ge", "Ge", "Ge", "Ge", "Ge", "Ge", "Ge", "Ge", "Ge", "Ge", "Ge", "Ge", "Ge", "Ge", "Ge", "Ge", "Ge", "Sn", "Ge", "Ge", "Ge", "Ge", "Ge", "Ge", "Ge", "Ge", "Ge", "Ge", "Ge", "Ge", "Ge", "Ge", "Ge", "Ge", "Ge", "Ge"], "positions_A": [[0.092, 0.004, 0.615], [2.016, 7.944, 2.091], [2.089, 2.023, 3.431], [7.96, 2.005, 4.932], [0.021, 7.863, 6.363], [1.994, 7.955, 7.663], [1.961, 1.979, 9.026], [7.963, 2.008, 10.405], [0.021, 3.982, 0.743], [2.011, 4.009, 2.101], [1.972, 5.944, 3.549], [0.014, 5.958, 4.986], [7.95, 4.088, 6.389], [1.994, 4.0, 7.665], [1.979, 5.992, 9.053], [7.96, 5.963, 10.413], [3.898, 7.938, 0.571], [5.96, -0.002, 2.094], [5.868, 2.077, 3.522], [3.991, 2.013, 4.969], [3.97, 0.002, 6.336], [5.982, 7.953, 7.715], [6.012, 2.021, 9.054], [3.997, 2.011, 10.408], [3.962, 4.022, 0.703], [5.957, 3.994, 2.135], [6.005, 5.908, 3.64], [3.975, 5.963, 4.996], [4.009, 3.987, 6.362], [5.982, 4.003, 7.717], [5.995, 5.948, 9.078], [4.002, 5.96, 10.407], [0.057, 0.003, 11.726], [1.992, 7.949, 13.203], [2.063, 2.019, 14.555], [7.972, 2.023, 16.107], [0.021, 3.981, 11.817], [1.991, 4.001, 13.218], [1.957, 5.945, 14.659], [0.026, 5.94, 16.131], [3.931, 7.954, 11.763], [5.983, 0.006, 13.293], [5.89, 2.109, 14.684], [3.976, 2.028, 16.075], [3.961, 4.007, 11.853], [5.976, 3.988, 13.25], [6.019, 5.876, 14.787], [3.962, 5.949, 16.099], [-0.007, -0.117, 17.544], [2.01, -0.019, 18.902], [1.988, 1.952, 20.339], [0.015, 1.967, 21.77], [-0.002, 0.001, 23.232], [1.989, 0.006, 24.655], [1.989, 1.991, 26.078], [0.016, 1.968, 27.524], [0.031, 4.095, 17.626], [2.013, 4.006, 19.02], [2.024, 6.024, 20.382], [0.017, 6.007, 21.771], [0.087, 3.986, 23.135], [1.989, 3.981, 24.643], [1.993, 5.982, 26.071], [0.015, 6.004, 27.524], [3.992, 0.003, 17.472], [5.962, -0.026, 18.944], [5.984, 1.987, 20.354], [3.971, 1.965, 21.762], [3.988, 0.016, 23.249], [5.983, 0.006, 24.664], [5.981, 1.903, 26.16], [3.969, 1.968, 27.526], [3.957, 3.987, 17.55], [5.963, 4.01, 18.967], [5.949, 5.984, 20.406], [3.97, 6.006, 21.827], [3.899, 3.971, 23.151], [5.983, 3.982, 24.653], [5.979, 6.071, 26.152], [3.97, 6.004, 27.524], [0.025, 0.004, 28.967], [1.988, 0.003, 30.4], [1.995, 2.037, 31.749], [0.024, 2.026, 33.182], [-0.012, 3.982, 28.9], [1.988, 3.983, 30.288], [1.977, 5.935, 31.736], [0.016, 5.947, 33.188], [3.961, -0.0, 28.973], [5.983, 0.006, 30.363], [5.978, 2.004, 31.787], [3.963, 2.026, 33.188], [3.997, 3.987, 28.906], [5.983, 3.98, 30.339], [5.993, 5.968, 31.762], [3.968, 5.945, 33.124]]}, "run_times": ["r²SCAN+rVV10 relaxation of a strained layer in VASP, 2 runs (32 atoms): 1,084 to 1,856 s each on 16 vCPUs (AMD EPYC).", "r²SCAN and HSE06 levels of a strained layer in VASP, 2 runs (32 atoms): 2,307 to 3,179 s each on 16 vCPUs (AMD EPYC).", "r²SCAN levels of a strained layer, without and with spin–orbit coupling, in VASP, 2 runs (32 atoms): 871 to 964 s each on 16 vCPUs (AMD EPYC, Intel Xeon).", "r²SCAN relaxation of the superlattice in VASP (96 atoms): 2,417 s on 60 vCPUs (AMD EPYC)."]}